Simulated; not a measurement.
{"property": "capture of carriers at a defect's level", "host": "wurtzite GaN", "formula": "GaN", "space_group": "P6_3mc", "defect": "Ca on a site of Ga next to an interstitial H", "symbol": "Ca_Ga–H_i", "level": "(+1/0)", "series": ["Capture at the levels of Ca_Ga–H_i in wurtzite GaN", "Capture at the (+1/0) level of Ca_Ga in wurtzite GaN, alone and with a neighbouring defect", "Capture at the (+1/0) level of H_i in wurtzite GaN, alone and with a neighbouring defect"], "method": "Every value is calculated by DFT, and not measured, in our plane-wave PAW DFT code. Each is under its method's name: the screened hybrid HSE06; DD-r²SCAN, which is r²SCAN with a share of 1/ε∞ = 0.184 of unscreened exact exchange; the middle-range hybrid HISS; or plain r²SCAN, whose gap is too narrow. The cell has 156 sites, on r²SCAN's lattice, with one mean-value k-point and smooth cutoffs centred on 480 eV (HSE06 and HISS) and 510 eV (DD-r²SCAN and r²SCAN). Each charge's start came from a search of many sites, shapes and spins in r²SCAN and HSE06, on an earlier build. HSE06 relaxed those starts. To find two states that a downhill path joins, one charge's structure is then given the other charge and relaxed. Each method relaxed both states at those spins, and followed each along the line through the minima, with closed shells kept unpolarised. Lower electronic states were searched for at both minima's structures, and not at the other points. The points take a looser SCF tolerance than the default, which moved a test's energy by under 0.2 meV. Where the carrier leaves its orbital on the defect, the difference of the two curves is extended as a straight line. Levels have Kumagai and Oba's correction (Phys. Rev. B 89, 195205), and count from that method's own band edges. The ions beyond the cell are added, as a second vibration that a point charge displaces, to the relaxation energies, Huang–Rhys factors, light, barriers and cross-sections. Cross-sections follow Alkauskas, Yan and Van de Walle (Phys. Rev. B 90, 075202), on each method's anharmonic curves. All take HSE06's electron–phonon coupling with the bands within 26 meV of the edge, uncorrected for the cell's charge, and a point charge's Sommerfeld factor at HSE06's harmonic mean mass. That analysis is by our own code. There is no spin–orbit coupling, dispersion term, vibrational entropy or narrowing of the gap by vibrations.", "lab_check": {"result": "This kind missed most of the marks that were set before it was compared with measurements. Only its levels passed. The figures are HSE06's, mostly for Si, Ge and GaN, and no gate oxide or silicon nitride was checked.", "levels": "Passed in HSE06 and DD-r²SCAN, and missed in the other two. 55 of 57 were found, and missed by 0.13 eV on average (10% of the gap), and by up to 0.67. DD-r²SCAN's missed by 0.13, HISS's by 0.18 and r²SCAN's by 0.28. Differences within a host missed by 0.14 eV, which is 90% of their mean size, though those over 0.2 eV had the right sign in 93% of pairs. The only three in oxides (Ga₂O₃ and ZnO) were all about 0.4 eV too shallow (34 to 71% of their depth). HSE06's gaps of GaN and AlN are 8% too narrow, and the other hybrids' 5 to 16% too wide. Oxides' gaps may be further off.", "relaxation_energies": "Missed. 20 were too large by 0.17 eV on average (53% of the measured mean), as an offset and not a factor, and the other hybrids' were larger still. In GaN about 0.07 eV of that comes from how the measured ones are defined. Changes within a host were good to 28%, and those over 0.1 eV had the right sign in 96% of pairs. Ten phonon energies were 37% too low, largely as they leave out the ions beyond the cell.", "light": "Missed. All 16 energies were too low, by 0.45 eV on average (17%; DD-r²SCAN's missed by 12% and HISS's by 11%) and by up to 1.3 in ZnO, though changes over 0.2 eV within a host all had the right sign. Ten widths in GaN were within 11% on average, but their order was unreliable.", "cross_sections": "Missed badly. 30 of 44 got a value. The 16 that release under three times their relaxation energy were off by a median factor of 10, and by up to 10⁵. The other 14 were off by a median factor of about 6,000, and by up to 10¹⁰ or more, nearly all too low, as were all 7 at attractive centres.", "barriers": "Missed. The cross-sections' own had a value for only 11, which missed by 0.02 eV on average, or as much as their size. Of the 16 classical barriers on the curves, 8 were under 0.1 eV, and the rest were 0.12 to 2.3 eV. So a high barrier or a small cross-section here doesn't show that the real capture is slow."}, "known_error": "A random sample, of 69 levels of 25 defects, was repeated in HSE06 in a cell about twice as large, at one k-point. In gaps over 2 eV the levels moved by 0.3% of the gap on average, the relaxation energies by 1.5% of their mean and the barriers by 5% of theirs. In narrower gaps those were 1.3%, 7% and 27%, the last mostly in a few cases. Cross-sections typically moved under twofold, but at worst by over 10⁵ (in Ge). By the later, fuller set of those repeats, about one in nine distances between the minima, and one in seven Huang–Rhys factors, moved by 10% or more. Searching 26 crossings in all coordinates changed their barriers by about 20% of their mean, and lowered 5 by over 0.1 eV. In a small cell, VASP's HSE06 repeated 172 sums of the two relaxation energies to 0.3% of their mean in the wider gaps, and to 0.5% in the narrower. In one more it ended in another electronic state, and was 55% higher. A barrier that rests on an extended curve is rough. Searching 61 defects again, with three times the random moves, found a lower state at 7 of their 183 stable charges (4%).", "definitions": "Q is the mass-weighted distance along the straight line from the higher charge's minimum (x = 0) to the lower's (x = 1). A charge's relaxation energy is its energy at the other's structure above its own minimum. Its phonon energy is from the cell's curvature along Q about that minimum, and its Huang–Rhys factor counts the phonons in its relaxation. A barrier on the curves is the least classical energy at which the two states meet, with the carrier at its band's edge. Tunnelling or a crossing off the line can make a real activation energy far lower, and a repulsive centre's field adds to it. Marcus's is (released − λ)²/4λ, for the mean relaxation energy λ, where the two are within twofold. A capture is inverted if it releases more than the final charge's relaxation energy. Light's energies are vertical ones, between the level and that band's edge. They're given where they lie in the gap and both charges keep the carrier on the defect, and don't show that it glows. A width is at half height, for a Gaussian. It takes one vibration along the line for all those in the cell, and so is narrower than they would give wherever soft and stiff ones both take part. A cross-section is for direct capture by many phonons alone, into one final structure, and is the coefficient over √(3kT/m), with the density-of-states mass. It leaves out capture through excited or hydrogen-like states, other vibrations, Auger capture and light, so a real one can be far larger. The carrier is taken to be in its band, though many oxides trap holes by themselves. A host's atom between the sites, with an empty site beside it, has sometimes just swung aside by about 1 Å, with its bonds whole. A small v is a vacancy.", "band_gap_eV": {"HSE06": 3.21, "DD-r²SCAN": 3.69, "HISS": 4.06, "r²SCAN": 2.36}, "level_above_valence_band_eV": {"HSE06": 0.04, "DD-r²SCAN": 0.33, "HISS": 0.4}, "distance_between_the_minima_u½Å": {"HSE06": 1.88, "DD-r²SCAN": 1.95, "HISS": 2.02}, "longest_move_of_an_atom_Å": {"HSE06": 0.15, "DD-r²SCAN": 0.15, "HISS": 0.14}, "part_of_each_relaxation_energy_from_ions_beyond_the_cell_eV": 0.14, "states": [{"charge": 1, "net_spin_μB": 1, "structure_in_HSE06": "One Ca lies on a 4-fold site of Ga, with 4 N at 2.20 to 2.28 Å. One H lies between the sites, with 1 N at 1.02 Å. Those two atoms are 3.28 Å apart.", "relaxation_is_a_rough_one_from_an_extended_curve_in": "HSE06 and DD-r²SCAN", "relaxation_energy_eV": {"HSE06": 0.52, "DD-r²SCAN": 0.53, "HISS": 0.69}, "phonon_energy_meV": {"HSE06": 30, "DD-r²SCAN": 32, "HISS": 34}, "Huang_Rhys_factor": {"HSE06": 14.0, "DD-r²SCAN": 14.0, "HISS": 18.0}}, {"charge": 0, "net_spin_μB": 0, "structure_in_HSE06": "One Ca lies on a 4-fold site of Ga, with 4 N at 2.21 to 2.28 Å. One H lies between the sites, with 1 N at 1.02 Å. Those two atoms are 3.29 Å apart.", "relaxation_energy_eV": {"HSE06": 0.63, "DD-r²SCAN": 0.68, "HISS": 0.77}, "phonon_energy_meV": {"HSE06": 35, "DD-r²SCAN": 35, "HISS": 37}, "Huang_Rhys_factor": {"HSE06": 16.0, "DD-r²SCAN": 17.0, "HISS": 19.0}}], "electron_capture": {"reaction": "Ca_Ga–H_i(+1) + e⁻ → Ca_Ga–H_i(0)", "centre": "attractive", "energy_released_eV": {"HSE06": 3.17, "DD-r²SCAN": 3.36, "HISS": 3.66}, "barrier_on_the_curves_eV": {"DD-r²SCAN": "over 2.5", "HISS": "over 2.5"}, "Marcus's_barrier_eV": {"HSE06": "over 2.5", "DD-r²SCAN": "over 2.5", "HISS": "over 2.5"}, "emitted_light_eV": {"HSE06": 2.54, "DD-r²SCAN": 2.68, "HISS": 2.89}, "its_width_at_0_K_eV": {"HSE06": 0.41, "DD-r²SCAN": 0.42, "HISS": 0.44}, "doubts_on_the_cross_section": "In HSE06 the capture releases over three times its relaxation energy, where one vibration gives far too little, and other routes usually take over. An attractive centre often captures much faster through its hydrogen-like states.", "direct_multiphonon_cross_section_at_300_K_cm²": {"HSE06": "under 1e-24", "DD-r²SCAN": "under 1e-24", "HISS": "under 1e-24"}, "in_HSE06": {"coupling_eV_per_u½Å": 0.0045, "coupling_taken_at": "Ca_Ga–H_i(+1)", "Sommerfeld_factor_at_300_K": 7.4}}, "hole_capture": {"reaction": "Ca_Ga–H_i(0) + h⁺ → Ca_Ga–H_i(+1)", "centre": "neutral", "energy_released_eV": {"HSE06": 0.04, "DD-r²SCAN": 0.33, "HISS": 0.4}, "barrier_rests_on_an_extended_curve_in": "HSE06 and DD-r²SCAN", "barrier_on_the_curves_eV": {"DD-r²SCAN": 0.03, "HISS": 0.04}, "Marcus's_barrier_eV": {"HSE06": 0.12, "DD-r²SCAN": 0.03, "HISS": 0.04}, "absorbed_light_that_frees_the_carrier_eV": {"HSE06": 0.68, "DD-r²SCAN": 1.01, "HISS": 1.17}, "direct_multiphonon_cross_section_at_300_K_cm²": {"HSE06": 2.1e-16, "DD-r²SCAN": 1.2e-14, "HISS": 7.1e-15}, "its_range_among_the_hybrids_in_decades": 1.8, "in_HSE06": {"coupling_eV_per_u½Å": 0.046, "coupling_taken_at": "Ca_Ga–H_i(+1)", "Sommerfeld_factor_at_300_K": 1.0, "coefficient_at_300_K_cm³_per_s": 2.1e-09, "cross_section_cm²": {"150 K": 3.2e-17, "450 K": 4.6e-16}, "its_activation_energy_near_300_K_eV": 0.06}}, "agreement_between_methods": {"the_level_lies": {"in the gap's lower half": "HSE06, DD-r²SCAN and HISS"}, "the_lower_barrier_on_the_curves_is": {"the hole's": "HSE06, DD-r²SCAN and HISS"}, "the_electron's_capture_is": {"inverted": "HSE06, DD-r²SCAN and HISS"}, "the_hole's_capture_is": {"not inverted": "HSE06, DD-r²SCAN and HISS"}, "range_of_λ_among_the_hybrids_as_percent_of_its_mean": 24}, "atoms_in_HSE06": {"orbital_that_takes_the_carrier": "By Löwdin's projections at x = 0.5 and one k-point, which can make like atoms differ, it has 56% on N6 (mostly p), 7% on N9 (mostly p) and 6% on N8 (mostly p), and 9% on the half of the atoms that is furthest from the defect.", "bonds_and_near_distances_that_change_most_Å_from_+1_to_0": ["Ga4–N6 1.983 → 1.897", "N6–Ga5 1.961 → 1.890", "N6–Ca1 2.282 → 2.214", "N6–Ga6 1.959 → 1.891", "N7–Ca1 3.016 → 3.075", "Ga4–N7 1.943 → 1.984"], "columns": "atom | place at x = 0, in Å from the defect's middle | move to x = 1, in Å | moments at x = 0 and 1, in μB | Bader charges likewise", "nearest_atoms": ["Ca1 | -1.38 0.75 0.48 | 0.06 0.04 0.04 | 0.06 0.00 | 1.50 1.48", "H1 | 1.38 -0.75 -0.48 | 0.02 -0.02 -0.02 | 0.00 0.00 | 0.37 0.36", "N1 | 0.54 -0.28 -0.16 | 0.02 -0.01 -0.01 | 0.00 0.00 | -1.59 -1.58", "Ga1 | 1.88 0.94 0.69 | 0.01 -0.01 -0.01 | 0.00 0.00 | 1.67 1.67", "Ga2 | 0.17 -2.05 0.70 | -0.01 0.00 -0.01 | 0.00 0.00 | 1.67 1.67", "Ga3 | 0.18 -0.07 -2.13 | -0.01 0.00 0.00 | 0.00 0.00 | 1.68 1.68", "N2 | 3.39 -0.05 0.00 | 0.01 0.00 0.00 | 0.00 0.00 | -1.69 -1.69", "N3 | 1.77 -2.85 -0.01 | 0.00 0.00 0.00 | 0.00 0.00 | -1.69 -1.69", "N4 | -1.43 2.88 -0.06 | 0.00 0.04 -0.01 | 0.01 0.00 | -1.74 -1.74", "N5 | -1.43 0.85 2.71 | 0.01 0.01 0.05 | 0.01 0.00 | -1.74 -1.74", "N6 | -3.35 -0.24 -0.12 | 0.12 0.07 0.04 | 0.66 0.00 | -1.33 -1.74", "N7 | -1.45 0.87 -2.54 | 0.00 0.00 -0.01 | 0.01 0.00 | -1.69 -1.69", "Ga4 | -3.09 -0.08 -2.08 | 0.00 0.00 0.11 | 0.02 0.00 | 1.68 1.68", "Ga5 | -3.08 -2.01 0.67 | -0.01 0.09 -0.04 | 0.02 0.00 | 1.68 1.68", "Ga6 | -4.72 0.91 0.67 | 0.07 -0.06 -0.04 | 0.02 0.00 | 1.68 1.69", "N8 | -4.66 -2.85 -0.01 | 0.00 -0.02 0.01 | 0.06 0.00 | -1.66 -1.69", "N9 | -6.25 -0.07 -0.01 | -0.02 0.01 0.01 | 0.06 0.00 | -1.66 -1.69"]}, "curves_in_HSE06": {"columns": "x | Q in u½Å | the cell's energy in eV above its own minimum, of Ca_Ga–H_i(+1) | of Ca_Ga–H_i(0). Brackets mark a point that the curve leaves out, as one charge's electrons are changing their state there or before it, and a dash one that wasn't obtained.", "points": ["-2.53 | -4.77 | 2.586 | 5.364", "-1.84 | -3.47 | 1.392 | 3.619", "-1.21 | -2.27 | 0.600 | 2.259", "-0.62 | -1.16 | 0.154 | 1.246", "0.00 | 0.00 | 0.000 | 0.491", "0.25 | 0.47 | 0.024 | 0.279", "0.50 | 0.94 | 0.089 | 0.125", "0.75 | 1.41 | (0.170) | 0.032", "1.00 | 1.88 | (0.215) | 0.000", "1.53 | 2.88 | (0.375) | 0.144", "2.07 | 3.90 | – | 0.605", "2.63 | 4.95 | – | 1.403", "3.21 | 6.04 | – | 2.601"]}, "host_crystal": {"primitive_cell_Å": ["3.1839 0.0000 0.0000", "-1.5920 2.7574 0.0000", "0.0000 0.0000 5.1846"], "supercell_matrix": [[3, -1, 1], [-2, -3, 2], [1, -2, -2]], "nearest_image_Å": 12.6, "means_over_directions_in_r²SCAN": {"optical_permittivity": 5.43, "static_permittivity": 9.95, "mean_longitudinal_optical_phonon_meV": 91}, "masses_of_one_band_and_valley_in_HSE06": {"electron": {"density_of_states": 0.2, "harmonic_mean": 0.2}, "hole": {"density_of_states": 1.4, "harmonic_mean": 0.51}}}, "notes_on_the_results": {"notes_with_values_in_HSE06_unless_they_name_another_method": ["In r²SCAN a carrier spread over the cell on relaxing, so there are no values."]}, "run_times": ["HSE06 relaxation and search for lower electronic states in our DFT code, 3 runs (157 atoms): 21 to 25 s each on one H200.", "HSE06 in our DFT code: both charges' relaxations, the points of both curves, and the searches for lower electronic states (157 atoms): 198 s on one H200.", "HSE06 relaxation of the perfect supercell, and band edges in the primitive cell, in our DFT code (156 atoms): 19 s on one H200.", "HSE06 electron–phonon couplings with the band edges in our DFT code (157 atoms): 95 s on one H200.", "DD-r²SCAN in our DFT code: both charges' relaxations, the points of both curves, and the searches for lower electronic states (157 atoms): 187 s on one H200.", "DD-r²SCAN relaxation of the perfect supercell, and band edges in the primitive cell, in our DFT code (156 atoms): 17 s on one H200.", "HISS in our DFT code: both charges' relaxations, the points of both curves, and the searches for lower electronic states (157 atoms): 244 s on one H200.", "HISS relaxation of the perfect supercell, and band edges in the primitive cell, in our DFT code (156 atoms): 28 s on one H200.", "r²SCAN in our DFT code: both charges' relaxations, the points of both curves, and the searches for lower electronic states (157 atoms): 343 s on 32 vCPUs (AMD EPYC).", "r²SCAN relaxation of the perfect supercell, and band edges in the primitive cell, in our DFT code (156 atoms): 12 s on one H200."]}